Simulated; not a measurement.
{"formula": "BiScF6", "space_group": "R-3", "property": "band gap", "method": {"name": "HSE06, without phonons or spin–orbit coupling, but for the values that name the coupling", "program": "dft", "known_error": "In our tests on 56 compounds of Tl, Pb or Bi, HSE06 without spin–orbit coupling missed the measured gap by 0.5 eV on average, and was usually too wide."}, "notes": ["The change that spin–orbit coupling makes to the gap is from HSE06 made self-consistent with it.", "In our tests on 16 gaps under 4 eV, HSE06 with the coupling was 0.2 eV narrower than measured on average, and it can be 1 eV narrower in an ionic crystal.", "Coordinates of k are in the reciprocal axes of the conventional cell."], "values": {"band_gap_eV": 6.82, "gap_type": "indirect", "valence_top_at": "zone-boundary point k = (0, 0, 1.5)", "conduction_bottom_at": "zone-boundary point k = (0.5, 0, 0.5)", "least_direct_gap_eV": 6.89, "least_direct_gap_at": "zone-boundary point k = (0.5, 0, 0.5)", "band_gap_with_spin_orbit_eV": 5.65, "least_direct_gap_with_spin_orbit_eV": 5.72}, "structure": {"cell": {"a": 5.719, "c": 14.936}, "sites": [["Bi", "3a", 0, 0, 0], ["Sc", "3b", 0, 0, 0.5], ["F", "18f", 0.0215, 0.4123, 0.2451]], "relaxed_in": "r²SCAN", "starting_structure": "a calculated one from the Alexandria database"}, "ground_state": {"method": "r²SCAN", "program": "dft", "energy_above_hull_meV_per_atom": 60, "band_gap_eV": 5.79, "band_gap_with_spin_orbit_eV": 4.69, "magnetic_order": "none"}, "run_times": {"this_property": ["HSE06 single point with band energies, 2 runs (8 atoms): 6 s (3×3×3 k-mesh, bands at 2 k-points) and 11 s (50 k-points, bands at 3 k-points) on 16 vCPUs (AMD EPYC).", "HSE06+SOC single point with band energies (8 atoms, 3×3×3 k-mesh, bands at 2 k-points): 46 s on 16 vCPUs (AMD EPYC).", "Together these used 17 vCPU-minutes."]}}